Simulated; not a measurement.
{"property": "migration barrier of a dopant or an impurity", "host": "BeO", "host_structure": "wurtzite", "guest": "As", "defect": "interstitial As", "charge": -1, "unpaired_electrons": 0, "choice_of_charge": "A rough first look in r²SCAN tried the charges +5, +3, +1 and −1. This one was taken as the lowest of those over part of the gap. It needn't be the stable one at a given Fermi level.", "definition": "The highest point of the lowest path that was found on which the guest can travel without end in at least one direction, counted from the defect's lowest form (a form is a relaxed local minimum), at a fixed charge and spin. As for diffusion in equilibrium, the path needn't pass through that form, though a guest that starts there has to get out of it first. The guest may take a host atom's site while that atom stays beside it (within 3.3 Å for the lowest form, unless the path has a lower one, and about 4.6 Å on the way, or 0.3 Å more in the larger cell). It leaves out the energy to form the defect, and any trapping at others.", "method": "Plane-wave PAW DFT in our DFT code, on the host's r²SCAN lattice, with the supercell fixed and all atoms free. Forms were relaxed from many starts and joined by climbing-image elastic bands, in r²SCAN at 420 eV, in 144 sites with one mean-value k-point. The search then went on from its low forms and hops in 432 sites with the Γ point. In all it took 91 relaxations and 66 bands in r²SCAN. r²SCAN's barrier is from single points on the deciding structures, at 520 eV with one mean-value k-point. HSE06's adds to each of those the change from r²SCAN to HSE06 in the 144-site cell, where both relaxed the forms and the bands. HSE06 had no search of its own. The barrier has no spin polarisation. Single points at 420 eV, with the searches' k-points, then tested the lowest form and the highest saddle against r²SCAN's triplet and, if that lay under 2.5 eV above, against a start with opposite spins. Warnings about magnetism can come from those. A charged cell has a uniform background, and no correction, which would nearly cancel in a barrier. There is no zero-point, thermal, spin–orbit or added dispersion term.", "known_errors": "Against measured barriers of interstitials, r²SCAN missed 13 in covalent semiconductors, mostly silicon, by 0.11 eV on average (at worst 0.75 too low); 5 of H, Li and He in TiO₂, SnO₂ and In₂O₃ by 0.42 eV on average (at worst 1.15 too low); and 10 loosely measured ones, most in nitrides, by 0.43 eV on average (at worst 1.15 too low). HSE06 did about as well. None was of a halogen or in HfO₂, ZrO₂ or Al₂O₃, and a measured barrier can include trapping or be along a harder direction. The search can miss a lower form or path. A second one, with other random starts and twice the effort, moved 3 of 97 barriers by over 0.1 eV. VASP, on the same structures, came within 0.02 eV of 18 r²SCAN barriers of closed-shell defects in hosts with a gap, on average, and 0.11 at worst.", "migration_barrier_eV": {"r2SCAN": 1.01, "HSE06": 1.01}, "r2SCAN_barrier_is_for_travel": "in all three dimensions", "directions": {"about": "These are r²SCAN's as relaxed, and those by extent count from form A. Directions and planes are in the conventional cell, and stand for their equivalents, which together may span more dimensions than one path does. All but the lowest had a lighter search, and so are upper bounds.", "r2SCAN_barriers_by_extent_of_travel_eV": {"in all three dimensions": 1.01}}, "path": {"about": "Structures and energies here are r²SCAN's as relaxed, before the final single points, and energies count from form A. A letter stands for all of a form's copies by symmetry, and a hop may be taken either way. Up to five of the lowest forms are listed, with those on the path. Other atoms than those named may lie well off their sites.", "forms": {"A": {"r2SCAN_energy_eV": 0.0, "is": "As on a site of O, with a displaced O atom 1.8 Å from it. Nearest to the guest are 1 O at 1.77 Å and 3 Be at 1.99 Å."}, "B": {"r2SCAN_energy_eV": 0.06, "is": "As 0.4 Å from a site of O, with a displaced O atom 1.8 Å from it. Nearest to the guest are 1 O at 1.80 Å, 2 Be at 1.95 Å and 2 Be at 2.24 Å."}, "C": {"r2SCAN_energy_eV": 0.14, "is": "As on a site of O, with a displaced O atom 3.7 Å from it. Nearest to the guest are 1 O at 1.77 Å and 3 Be at 1.98 to 2.01 Å."}, "D": {"r2SCAN_energy_eV": 0.15, "is": "As 0.8 Å from a site of O, with a displaced O atom 1.9 Å from it. Nearest to the guest are 1 O at 1.85 Å, 2 Be at 1.95 to 1.98 Å and 1 O at 2.21 Å."}, "E": {"r2SCAN_energy_eV": 0.25, "is": "As on a site of O, with a displaced O atom 1.8 Å from it. Nearest to the guest are 1 O at 1.77 Å, 3 Be at 1.97 to 2.00 Å and 1 Be at 2.20 Å."}, "F": {"r2SCAN_energy_eV": 0.93, "is": "As 0.6 Å from a site of O, with a displaced O atom 1.8 Å from it. Nearest to the guest are 1 O at 1.75 Å, 2 Be at 1.93 to 1.96 Å and 1 Be at 2.19 Å."}}, "hops": [{"hop": 1, "between": ["B", "A"], "largest_moves": "As by 2.1 Å, O by 1.5 Å and O by 1.3 Å", "r2SCAN_energies_along_it_eV": [0.06, 0.14, 0.3, 0.72, 1.01, 0.98, 0.51, 0.35, 0.0], "is_the_highest": true}, {"hop": 2, "between": ["B", "C"], "largest_moves": "O by 1.0 Å and O by 0.8 Å", "r2SCAN_energies_along_it_eV": [0.06, 0.18, 0.27, 0.22, 0.14]}, {"hop": 3, "between": ["A", "A"], "largest_moves": "O by 2.1 Å", "r2SCAN_energies_along_it_eV": [0.0, 0.17, 0.48, 0.51, 0.47, 0.17, 0.0]}], "a_sequence_of_hops_that_repeats": [1, 2, 2, 1, 3], "at_the_highest_saddle": "Nearest to the guest are 2 O at 1.91 to 2.08 Å and 4 Be at 1.92 to 2.16 Å."}, "r2SCAN_as_relaxed_by_sites_in_the_supercell_eV": {"144": 0.97, "432": 1.01, "144, for the larger cell's form and saddle": 0.97}, "structures": {"about": "The cells are the host's r²SCAN ones. The atoms are those within 4.5 Å of the guest, in Å from it, as r²SCAN relaxed them. The saddle needn't lie beside the lowest form.", "space_group": "P6_3mc (186)", "conventional_cell_ang": [[2.69, 0.0, 0.0], [-1.345, 2.33, 0.0], [0.0, 0.0, 4.37]], "supercell_ang": [[0.0, 13.979, 0.0], [-12.106, 6.99, 0.0], [0.0, 0.0, 17.479]], "lowest_form": ["As 0.00 0.00 0.00", "O 1.00 0.58 -1.34", "Be 1.62 -1.01 0.56", "Be -0.06 1.91 0.56", "Be -1.70 -0.98 0.30", "Be 0.04 0.02 -2.41", "Be 0.01 0.01 2.51", "O -1.41 -0.82 1.99", "O 1.43 -0.88 2.18", "O -0.05 1.68 2.18", "O 1.33 2.48 -0.07", "O 2.81 -0.09 -0.07", "O 1.40 -2.47 -0.20", "O -1.44 2.44 -0.20", "O -1.47 -2.47 -0.23", "O -2.88 -0.04 -0.23", "O -1.41 -0.81 -2.48", "Be 1.21 2.14 -1.79", "Be 2.46 -0.02 -1.79", "Be 2.63 1.52 0.39", "Be -0.03 -3.13 0.32", "Be -2.72 1.54 0.32", "O -0.24 1.71 -2.67", "O 1.36 -1.06 -2.67", "Be -1.39 -2.37 -1.89", "Be -2.74 -0.02 -1.89", "Be 1.32 -2.43 -1.90", "Be -1.44 2.36 -1.90", "O 2.65 1.53 2.05", "O -0.03 -3.13 1.99", "O -2.72 1.54 1.99", "Be -1.38 -2.36 2.52", "Be -2.74 -0.01 2.52", "Be 1.33 2.37 2.60", "Be 2.72 -0.03 2.60", "Be 1.34 -2.41 2.59", "Be -1.42 2.36 2.59", "O 2.69 1.55 -2.46", "O -0.06 -3.18 -2.41", "O -2.78 1.54 -2.40", "O -0.04 -0.02 4.18", "Be 4.09 -0.83 0.37", "Be 1.32 3.96 0.37", "Be 2.70 -3.21 0.33", "Be -1.43 3.95 0.33", "Be -2.79 -3.20 0.33", "Be -4.17 -0.81 0.33", "Be -1.43 -0.82 -4.11", "Be -0.10 1.62 -4.19", "Be 1.35 -0.90 -4.19"], "highest_saddle": ["As 0.00 0.00 0.00", "O 0.27 -1.31 -1.37", "Be 0.03 1.53 -1.16", "Be -1.52 -1.40 -0.02", "O 0.00 1.04 1.81", "Be 1.48 -1.45 -0.30", "Be 0.05 -0.69 2.05", "O -1.48 -1.48 1.65", "O 1.49 -1.49 1.65", "O -1.46 2.05 -0.96", "O 1.53 2.04 -0.97", "Be 0.10 -0.66 -2.68", "Be -2.60 0.99 -0.24", "Be 2.63 0.97 -0.24", "O -2.76 -0.58 -0.77", "O 2.79 -0.58 -0.83", "Be 1.37 1.77 2.02", "Be -1.34 1.79 2.04", "O 0.05 1.09 -2.88", "O -2.66 0.99 1.44", "O 2.69 0.98 1.43", "O -1.38 -2.92 -0.67", "Be 2.72 -0.60 2.01", "Be -2.71 -0.57 2.04", "O 1.49 -3.06 -0.67", "Be -1.47 1.91 -2.55", "Be 1.54 1.91 -2.56", "O -1.38 -1.30 -3.06", "Be -2.67 -0.55 -2.42", "Be 0.04 -3.66 -0.17", "Be -1.36 3.45 -0.24", "Be 1.42 3.44 -0.24", "Be 2.77 -0.55 -2.48", "O 0.02 -0.62 3.71", "O 1.54 -1.32 -3.18", "O -1.33 3.34 1.42", "Be -1.36 -2.98 2.06", "Be -1.29 -2.81 -2.34", "O 1.38 3.34 1.41", "Be 1.41 -2.97 2.05", "Be 1.37 -2.81 -2.36", "O 0.02 -3.70 1.49", "O -2.70 1.02 -3.00", "O 2.78 1.02 -3.02", "Be 0.02 0.98 4.12", "O 0.03 4.17 -0.79", "Be -4.06 -1.33 -0.21", "Be 4.09 -1.34 -0.23", "O 1.41 1.79 3.68", "O -1.37 1.80 3.70", "O -4.01 1.78 -0.76"]}, "warnings_in_any_run_including_those_set_aside": {"cutoff_below_recommended": "The cutoff of 420 eV is below the recommended 500 eV.", "neb_end_point": "The last end point is at least 0.062 eV higher than another geometry on the same side of the energy maximum, so the barrier from this end point is underestimated.", "barrier_in_doubt": "The path is highest at an end point, so it has no barrier, to the accuracy of force_tolerance."}, "run_times": ["a first look at one charge, with several r²SCAN relaxations side by side, in our DFT code (145 atoms): 188 s on 16 vCPUs (AMD EPYC).", "a stretch of the search, which is many r²SCAN relaxations and elastic bands, in our DFT code, 3 runs (145 to 433 atoms): 1,248 to 6,079 s each on 16 vCPUs (AMD EPYC).", "r²SCAN single point, in our DFT code, 2 runs (145 atoms): 19 s each on 16 vCPUs (AMD EPYC).", "r²SCAN single point, at the higher cutoff and on the finer mesh, in our DFT code, 4 runs (433 atoms): 73 to 84 s each on 16 vCPUs (AMD EPYC).", "relaxations in r²SCAN and then in HSE06, in our DFT code, 3 runs (145 atoms): 81 to 100 s each on 16 vCPUs (AMD EPYC).", "elastic bands in r²SCAN and then in HSE06, with their ends' relaxations, in our DFT code (145 atoms): 518 s on 16 vCPUs (AMD EPYC).", "HSE06 single point, in our DFT code (145 atoms): 42 s on 16 vCPUs (AMD EPYC).", "r²SCAN single points that test a closed shell against spin-polarised states, in our DFT code, 3 runs (145 to 433 atoms): 59 to 237 s each on 16 vCPUs (AMD EPYC)."]}